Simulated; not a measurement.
{"formula": "MnPSe3", "space_group": "R-3", "property": "the band gap in LAK, TASK, mTASK or HLE17, semilocal stand-ins for a hybrid", "method": {"name": "a meta-GGA made for gaps, starting from the crystal as relaxed in r²SCAN+rVV10", "program": "VASP 6.6.1", "settings": {"functional": "HLE17"}, "run_in": "HLE17", "in_general": "Each meta-GGA is self-consistent on the ground state's structure and magnetic order, without spin–orbit coupling. Against measured gaps, our mean signed errors for s–p semiconductors and for insulators over 4.5 eV were: TASK +0.1 and −0.5 eV, mTASK +0.4 and +0.5, LAK −0.2 and −2.4, HLE17 −0.3 and −1.7, and r²SCAN −0.6 and −2.5. All were low for oxides with empty d shells, and TASK averaged −0.7 in oxides and fluorides. VASP gives the levels, and our own scripts find the band edges. Any check in GPAW calls Libxc through a wrapper of our own for LAK and HLE17, and makes some of its PAW files afresh.", "caveats": ["HLE17's authors scaled its exchange and correlation empirically, partly to match semiconductors' measured band gaps, and this crystal may have been among those used."]}, "structure": {"cell": {"a": 6.354, "c": 20.072}, "sites": [["Mn", "6c", 0, 0, 0.1675], ["P", "6c", 0, 0, 0.4446], ["Se", "18f", -0.0009, 0.3351, 0.2512]], "relaxed_in": "r²SCAN+rVV10", "starting_structure": "a calculated one from the Materials Project"}, "values": {"band_gap_in_HLE17_in_eV": 1.87, "excess_of_the_least_direct_gap_over_the_band_gap_in_HLE17_in_eV": 0.02}, "notes_on_the_results": {"notes": ["Band gap in HLE17, by VASP, on the structure and in the magnetic order that r²SCAN+rVV10 gave: 1.87 eV, indirect, from a point near k = (0.35, −0.18, 0.49) to a point near k = (0.33, 0.33, 0.09). The least direct gap is 1.90 eV, at a point near k = (0.34, 0.33, 0.39). Here k is in the reciprocal axes of the conventional cell.", "Band gap in r²SCAN+rVV10 itself, by our DFT code in the ground state: 1.58 eV, indirect, from a point near k = (0.31, −0.16, 0.21) to a point near k = (0.33, 0.33, 0.1).", "Moments within atomic spheres in HLE17: Mn 4.51 μB (r²SCAN+rVV10 has 4.38)."]}, "run_times": {"this_calculation": ["VASP, HLE17 ground state and band-edge search, including its r²SCAN start (10 atoms, 50 k-points, spin-polarised): 13 min on 16 vCPUs (AMD EPYC)."]}}